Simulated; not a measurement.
{"formula": "Ge2ON2", "space_group": "Cmc2_1", "property": "Seebeck coefficient against doping and temperature", "of": {"carriers": "electrons"}, "method": {"name": "Boltzmann equation at a constant relaxation time, on r²SCAN's bands with spin–orbit coupling", "program": "Our DFT code and BoltzTraP2 26.3.1"}, "notes": ["BoltzTraP2 interpolated the bands from 169 k-points that symmetry leaves distinct, and misses further points near the edges by about 1 meV.", "Each mass is that of one parabolic band with as many electrons and the same conductivity or Seebeck coefficient.", "The values without an axis are for grains of all orientations side by side.", "While one sign of carrier conducts, the coefficient depends on how the relaxation time changes with energy, and not on its length. The second set of values has scattering in proportion to the density of states, which in doped crystals missed measurements by more, nearly always falling short, and sometimes had the wrong sign.", "The highest power factor is sought among the dopings of 10¹⁷ to 10²¹ per cm³ that give the coefficient the carriers' own sign, and leave the Fermi level within 0.5 eV of the gap.", "Doping only moves the Fermi level in the static crystal's bands, which is crude at 10²¹ per cm³. Phonon drag and polarons are left out, and whether the crystal can be so doped or so heated isn't calculated.", "The remaining notes are on the crystal's structure and ground state.", "The gap in r²SCAN is typically 20 to 30% too narrow, by our tests."], "caution": "Some of these results are doubtful; see the notes after them.", "structure": {"cell": {"a": 9.33, "b": 5.775, "c": 5.124}, "sites": [["Ge", "8b", 0.1751, 0.1542, 0], ["O", "4a", 0, 0.2404, 0.0817], ["N", "8b", 0.2083, 0.1283, 0.6508]], "relaxed_in": "r²SCAN", "starting_structure": "a measured one from the Crystallography Open Database"}, "values": {"net_doping_per_cm3": [1e+18, 1e+19, 1e+20, 1e+21], "seebeck_coefficient_microvolt_per_K": {"300 K": [-348, -164, -46, null], "600 K": [-439, -246, -89, null], "900 K": [-493, -297, -125, null]}, "seebeck_coefficient_with_scattering_by_density_of_states_microvolt_per_K": {"300 K": [-299, -124, -26, null], "600 K": [-388, -199, -55, null], "900 K": [-440, -246, -82, null]}, "seebeck_coefficient_by_axis_microvolt_per_K": {"a": {"300 K": [-348, -164, -46, null], "600 K": [-439, -246, -89, null], "900 K": [-493, -297, -125, null]}, "b": {"300 K": [-349, -164, -46, null], "600 K": [-439, -246, -89, null], "900 K": [-493, -298, -126, null]}, "c": {"300 K": [-348, -164, -46, null], "600 K": [-438, -246, -88, null], "900 K": [-492, -297, -124, null]}}, "conductivity_over_relaxation_time_1e18_per_ohm_m_s": {"300 K": [0.086, 0.85, 7.7, null], "600 K": [0.082, 0.82, 7.6, null], "900 K": [0.079, 0.79, 7.4, null]}, "conductivity_over_relaxation_time_by_axis_1e18_per_ohm_m_s": {"a": {"300 K": [0.079, 0.78, 7.1, null], "600 K": [0.076, 0.75, 7.0, null], "900 K": [0.073, 0.73, 6.8, null]}, "b": {"300 K": [0.08, 0.79, 7.3, null], "600 K": [0.077, 0.77, 7.2, null], "900 K": [0.075, 0.74, 7.0, null]}, "c": {"300 K": [0.098, 0.96, 8.8, null], "600 K": [0.094, 0.93, 8.6, null], "900 K": [0.09, 0.89, 8.4, null]}}, "fermi_level_above_the_conduction_band_bottom_eV": {"300 K": [-0.04, 0.04, 0.23, null], "600 K": [-0.13, 0.0, 0.22, null], "900 K": [-0.25, -0.06, 0.2, null]}, "conductivity_mass_in_electron_masses": {"300 K": [0.33, 0.33, 0.36, null], "600 K": [0.34, 0.34, 0.37, null], "900 K": [0.36, 0.36, 0.38, null]}, "seebeck_mass_in_electron_masses": {"300 K": [0.32, 0.32, 0.33, null], "600 K": [0.33, 0.33, 0.34, null], "900 K": [0.33, 0.33, 0.34, null]}, "highest_power_factor_over_relaxation_time_1e10_W_per_m_K2_s": {"300 K": 2.3, "600 K": 6.5, "900 K": 12}, "doping_at_that_power_factor_per_cm3": {"300 K": 2e+19, "600 K": 4e+19, "900 K": 8e+19}, "seebeck_coefficient_at_that_power_factor_microvolt_per_K": {"300 K": -130, "600 K": -135, "900 K": -137}, "gap_of_these_bands_eV": 3.39}, "ground_state": {"method": "r²SCAN", "program": "our DFT code", "energy_above_hull_meV_per_atom": 4, "magnetic_order": "none"}, "notes_on_the_results": {"notes": ["The bands have a gap of 3.39 eV, against a gap of 3.39 eV without spin–orbit coupling.", "Within 0.3 eV of their bottom, the conduction bands have minima at Γ (one valley).", "A null Seebeck coefficient at one doping is where the Fermi level would lie over 0.5 eV beyond the gap, which wasn't calculated.", "The remaining notes are on the crystal's structure and ground state.", "Only estimates put some other structures of this formula higher, so one may still be lower. They rest partly on a stored DFT result in VASP's r²SCAN, shifted by a fit to the scale of our DFT code's r²SCAN, and partly on structures that a learned potential relaxed, and DFT didn't."], "on_the_method": {"known_error": "In our only tests with gaps over 1 eV in r²SCAN, on three oxides and TiCoSb, whose gaps reach 2.2 eV, it fell short of all 14 measured coefficients, typically by a third."}}, "run_times": {"this_property": ["Our DFT code, r²SCAN+SOC single point with band energies, 3 runs (10 atoms, 72 k-points): from 13 s (bands at 58 k-points) to 24 s (bands at 99 k-points) on 16 vCPUs (AMD EPYC), summing to 52 s.", "BoltzTraP2, band interpolation and Boltzmann transport (10 atoms, 12 bands, 169 irreducible k-points): 6 s on 4 vCPUs (Intel Xeon).", "BoltzTraP2, band interpolation and search for valleys (10 atoms, 12 bands, 169 irreducible k-points): 3 s on 4 vCPUs (Intel Xeon).", "Together these used 14 vCPU-minutes."]}}